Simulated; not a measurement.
{"formula": "KY(SeO4)2", "space_group": "C2/m", "property": "refractive index and optical absorption", "method": {"name": "r²SCAN by independent particles, moved to HSE06's gap, without excitons, local fields, phonons or spin–orbit coupling", "program": "dft", "known_error": "In our tests on 54 crystals with direct gaps over 1.2 eV, it missed the refractive index measured below the gap by 3% on average, while Abbe numbers were about a quarter too high, and absorption near the edge was often only half the measured."}, "notes": ["The onsets share the error of HSE06's gap. In our tests on 19 crystals other than halides to which it gave over 6 eV, HSE06 missed the measured gap, mostly an edge of absorption, by 0.65 eV on average, and was usually too narrow.", "The remaining notes are on the crystal's structure and ground state.", "The gap in r²SCAN is typically 20 to 30% too narrow, by our tests."], "caution": "The crystal's structure or ground state is in some doubt; see the notes after the results.", "structure": {"cell": {"a": 8.899, "b": 5.733, "c": 8.191, "beta": 93.12}, "sites": [["K", "2a", 0, 0, 0], ["Y", "2c", 0, 0, 0.5], ["Se", "4i", 0.3708, 0, 0.7247], ["O", "4i", 0.2439, 0, 0.5705], ["O", "4i", 0.3024, 0, 0.9029], ["O", "8j", 0.0232, 0.2661, 0.2984]], "relaxed_in": "r²SCAN", "starting_structure": "a calculated one from the Alexandria database"}, "values": {"refractive_index_at_long_wavelengths": 1.61, "electronic_permittivity": 2.6, "refractive_index_at_589_nm": 1.63, "refractive_index_at_589_nm_by_polarisation": {"nearly perpendicular to the bc plane": 1.62, "along b": 1.62, "at 5° from c": 1.65}, "birefringence_at_long_wavelengths": 0.032, "birefringence_at_589_nm": 0.033, "abbe_number": 55, "onset_of_direct_absorption_at_1_per_μm_eV": 6.68, "onset_above_band_gap_eV": 0.59, "onset_of_direct_absorption_at_10_per_μm_eV": 7.2, "direct_absorption_at_589_nm_per_μm": 0, "efficiency_of_an_ideal_solar_cell_0.5_μm_thick_by_direct_absorption_percent": 0.0}, "ground_state": {"method": "r²SCAN", "program": "dft", "energy_above_hull_meV_per_atom": 16, "magnetic_order": "none"}, "notes_on_the_results": {"notes": ["Every transition is moved up by 1.28 eV, which makes the least direct gap 6.17 eV, as in HSE06. The band gap in HSE06 is 6.09 eV, and without phonons nothing is absorbed between the two.", "The transition across r²SCAN's least direct gap, at Γ, is weak: its Kane energy 2|p|²/m is 0.05 eV, as a mean over polarisations. The first transition at that point whose mean Kane energy is 1 eV or more lies 0.98 eV higher.", "Direct absorption that is under 1 per μm, but can still matter in a thick piece, begins at the least direct gap of 6.17 eV.", "Some polarisation reaches 1 per μm at 6.53 eV, and at 6.80 eV all of them do, a spread of 0.26 eV. The first polarisation lies along b and the last at 13° from c, 90° apart.", "Up to 13 eV, the mean ε₂, smoothed by 0.1 eV, has peaks of 2.9 at 8.8 eV, 4.0 at 10.0 eV and 2.9 at 12.0 eV.", "The remaining notes are on the crystal's structure and ground state.", "The crystal lies 16 meV per atom above another structure of this formula, one built by analogy with a form of KNdS₂O₈, in space group P-1."]}, "run_times": {"this_property": ["HSE06 single point with band energies (12 atoms, 30 k-points, bands at 6 k-points): 20 s on 16 vCPUs (Intel Xeon Platinum 8259CL).", "r²SCAN single point with independent-particle optics (12 atoms, 96 k-points, 48-point k-mesh for the optics, 98 bands, k·p interpolation between the k-points): 57 s on 4 vCPUs (Intel Xeon).", "r²SCAN single point with independent-particle optics (12 atoms, 96 k-points, 1 k-point for the optics, 31 empty bands): 25 s on 4 vCPUs (Intel Xeon).", "Together these used 11 vCPU-minutes."]}}